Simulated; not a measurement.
{"subject": "A step of wet etching: the Si–Si bond of SiF₃–SiH₂SiH₃, attacked in water by HO₂⁻, as an oxidant, with 3 further water molecules", "context": "The cluster is a free molecule that stands for one site of silicon, with no lattice to hold it. The etchant is met in the SC-1 clean. Clusters and etchants are crossed systematically, so this needn't be a workable etch, and one step's rate isn't a film's etch rate.", "cluster_smiles": "F[Si:1](F)(F)[SiH2:2][SiH3]", "etchant_smiles": "[O-:3][OH:4]", "numbered_atoms": "1 is the centre, 2 leaves it, and 3 or an atom like it attacks, and parts from 4. Protons on N, O, S and halogens are free to move, so the names are of the starting forms.", "total_charge": -1, "method": {"search": "A learned potential (OrbMol-v2), with a correction for the solvent that we fitted to DFT, searched at random for the complexes, intermediates and saddles, with protons passing directly or by way of the other molecules. It kept only paths on which the named etchant breaks the named bond, though a water may bind the centre too, and which leave the cluster's other bonds whole. So an attack by another of the molecules, on another bond or on a capping group may be faster. Most of that search ran on a quicker network that we taught to copy the potential, which then refined the lowest. All structures are closed shells, so no path by way of radicals, or of the solid's own electrons and holes, was searched.", "structures_and_vibrations": "B3LYP-D4 in PySCF, in a C-PCM continuum of water with SMD's radii (but at least 2 Å for metals), then converged the lowest candidates, followed each saddle downhill to both its ends by relaxations in short steps, and gave the vibrations, by differences of its forces. Its basis is def2-SVP on H to F, and def2-TZVP on heavier atoms without the main groups' f functions, with diffuse functions on N, chalcogens and halogens. Every structure, vibration and energy here is from DFT or beyond. ", "energies": "Final energies are single points by PySCF, in the def2-TZVPD basis with density fitting, in SMD's continuum of water at 25 °C, with SMD18's radii for Br and I and at least 2 Å for each metal. Elements past Kr have def2's scalar-relativistic core potentials, and there is no other relativity, no spin–orbit coupling and no counterpoise correction. The second continuum is C-PCM, with 1.2 times the van der Waals radii (1.32 Å for H, and at least 2.4 Å for metals) and no surface tensions. The values in a vacuum are on the same structures. There most ions with two or more negative charges don't bind their last electrons, which only the basis holds in. CCSD(T) is a composite estimate of its basis limit in a vacuum, with ωB97M-V's solvation energy added: Hartree–Fock in quadruple zeta, MP2's correlation extrapolated from triple and quadruple zeta (both by PySCF), and Psi4's DLPNO-CCSD(T) less its local MP2 in triple zeta, with its normal cut-offs, but for a tight one on pairs and looser ones on triples. The bases are jun-cc-pV(n+d)Z for H, B to F and Al to Cl, cc-pwCVnZ for the d block, and aug-cc-pwCVnZ less its highest diffuse shell for the heavier p block, with core potentials from Cu on. The d block's outer cores and the heavier p block's d shells are correlated, and other cores are frozen. On 14 small reactions of ours, the local approximation was 0.014 eV (0.6% of their mean size) from canonical CCSD(T) on average, and at most 0.04 eV (3%), and bound every complex a little too weakly.", "charges_and_bond_orders": "Charges, Wiberg's bond orders (both in intrinsic atomic orbitals) and frontier levels are ωB97M-V's in SMD. Atoms are numbered by their lines in that point's own structure, and angles are in degrees.", "free_energies": "A free energy adds to each method's energy the zero-point and thermal terms of a rigid rotor and harmonic oscillator, with Grimme's free-rotor entropy for soft modes, at 1 mol/L. Each state is the lowest arrangement that was found for it, with no symmetry number or entropy of conformers, so values are for one bond. Changes of conformer and of hydrogen bonds, the moves of protons away from an intermediate's centre or within the reactants' and products' complexes, and a metal's uptake of water are all taken to be fast.", "barriers_and_rates": "The barrier is the largest rise in free energy along the path, from the separate reactants, their complex, or any intermediate that is reached before that rise's top. B3LYP-D4, with estimated thermal terms, judges which minima off the path are so reached. But where such a minimum seemed deep enough to raise the barrier, and its way in lay within about 30 kJ/mol of that top, ωB97M-V at 25 °C settles it for all methods. Every method's barrier is along the path that is lowest by ωB97M-V, which needn't be its own lowest. Rates are Eyring's, with no tunnelling or recrossing. The continuum is that of pure water at 25 °C at every temperature, which is a rough stand-in for a hot or concentrated bath, and its own entropy is counted in the energy. Bringing molecules together costs a gas's entropy here, so a barrier from the separate reactants probably grows too fast with temperature, by roughly 15 kJ/mol in 100 K, and these rates give no reliable activation energy."}, "known_errors": "These calculations missed their check against measurements, in every method. On 31 measured rates of molecules in water, ωB97M-V's barriers are 13 kJ/mol (17%) off on average, which is over a hundredfold in rate. It orders 49 of 53 clearly different pairs of molecules' rates rightly, but its differences are about as far off as the measured ones are large. Against 19 etch rates of Si, Ge and their compounds, each taken as one site's barrier, it's 27 kJ/mol (30%) off, and orders only 16 of 21 clear pairs rightly, so it doesn't predict selectivities. Its 22 activation energies are 30 kJ/mol (51%) too low on average. No molecule tested an oxidation, fluoride's attack on Si, or any bond of Si or Ge but Si–O, and nothing tested HfO₂, ZrO₂, a low-k film or any III–V compound but AlN. For Si–Si and Si–H bonds, ωB97M-V's barriers are 4 kJ/mol (5%) off on average against five etch rates of silicon, in baths with no oxidant. In our oxidations by peroxides, ωB97M-V is on average 14 kJ/mol (about 12% of the barrier) above CCSD(T) at 100 highest saddles whose O–O is over 1.7 Å, by up to 49, but on average level with it at 292 shorter ones. So a barrier with a long O–O is probably too high, and its choice between two mechanisms with unlike O–O lengths is unreliable. The products' complex is the lowest oxidised form that was found, which may lie further steps beyond the last saddle. In our own tests, three new searches in place of the one, with an earlier and less thorough way of following them up, moved 102 barriers by 4 kJ/mol (6%) on average, 13 of them by over 10, and by at most 26. Converging and vibrating the structures again in a triple-zeta basis on every atom moved 21 smaller cases' barriers by 1.2 kJ/mol (1.4%) on average, and by at most 4. The forces leave out the grid's response. Adding it, on a finer grid, moved 34 structures' free energies by 0.3 kJ/mol on average (0.4% of a typical barrier), and by at most 3.", "separate_reactants": {"about": "The zero of every level is the cluster alone at 1 mol/L, and the etchant together with its waters at 1 mol/L, each in the continuum. The etchant's waters are arranged as in a further search, for forms with fewer hydrogen bonds, whose softer vibrations lower the free energy. ", "cluster": {"centre": "Si2", "centre's_charge": 1.7, "centre's_neighbours": [{"atoms": "Si2–Si5", "group": "SiH₂(Si), which leaves", "length_ang": 2.327, "bond_order": 0.93, "charge": 0.14}, {"atoms": "Si2–F1", "group": "F", "length_ang": 1.604, "bond_order": 0.64, "charge": -0.58, "hydrogen_bonds_accepted": 0, "angle_from_the_leaving_atom": 113}, {"atoms": "Si2–F3", "group": "F", "length_ang": 1.604, "bond_order": 0.64, "charge": -0.58, "hydrogen_bonds_accepted": 0, "angle_from_the_leaving_atom": 113}, {"atoms": "Si2–F4", "group": "F", "length_ang": 1.604, "bond_order": 0.65, "charge": -0.57, "hydrogen_bonds_accepted": 0, "angle_from_the_leaving_atom": 115}], "highest_filled_eV": -10.475, "lowest_empty_eV": 0.855}, "etchant_with_its_waters": {"molecules": "HO₂⁻ + 3 H₂O", "highest_filled_eV": -8.871, "imaginary_modes_counted_as_real_per_cm": ["54i"]}}, "mechanism": "oxidation in several steps", "lowest_path_found": [{"point": "the reactants' complex", "molecules": "Si₃H₅F₃ + HO₂⁻ + 3 H₂O", "free_energy_at_25_C_kJ_per_mol": {"ωB97M-V": 29.2, "PBE0-D3(BJ)": 34.5, "r²SCAN-D4": 29.2, "LC-ωPBE-D3(BJ)": 33.9, "CCSD(T)": 35.4, "ωB97M-V in C-PCM": 31.5}, "energy_without_thermal_terms_by_ωB97M-V_kJ_per_mol": -35.6, "centre": "Si2", "centre's_charge": 1.67, "centre's_neighbours": [{"atoms": "Si2–Si5", "group": "SiH₂(Si), which leaves", "length_ang": 2.322, "bond_order": 0.93, "charge": 0.15}, {"atoms": "Si2–F1", "group": "F", "length_ang": 1.622, "bond_order": 0.62, "charge": -0.59, "hydrogen_bonds_accepted": 0, "angle_from_the_leaving_atom": 108}, {"atoms": "Si2–F3", "group": "F", "length_ang": 1.608, "bond_order": 0.64, "charge": -0.57, "hydrogen_bonds_accepted": 0, "angle_from_the_leaving_atom": 119}, {"atoms": "Si2–F4", "group": "F", "length_ang": 1.608, "bond_order": 0.63, "charge": -0.58, "hydrogen_bonds_accepted": 0, "angle_from_the_leaving_atom": 117}]}, {"point": "held point 1", "what": "No lower saddle was found for this part, in which Si2–O10 forms and H20 moves from O10 to O7. In its place this is the structure relaxed with Si2–O7 held apart, from which DFT falls to this part's other end when it's let go. But that descent doesn't close the held bond, and stops with those atoms still 3.94 Å apart.", "force_left_on_that_bond_eV_per_ang": 0.06, "free_energy_at_25_C_kJ_per_mol": {"ωB97M-V": 30.7, "PBE0-D3(BJ)": 36.1, "r²SCAN-D4": 29.6, "LC-ωPBE-D3(BJ)": 35.0, "CCSD(T)": 38.5, "ωB97M-V in C-PCM": 34.9}, "energy_without_thermal_terms_by_ωB97M-V_kJ_per_mol": -28.9, "centre": "Si2", "centre's_charge": 1.66, "centre's_neighbours": [{"atoms": "Si2–Si5", "group": "SiH₂(Si), which leaves", "length_ang": 2.324, "bond_order": 0.93, "charge": 0.15}, {"atoms": "Si2–F1", "group": "F", "length_ang": 1.611, "bond_order": 0.64, "charge": -0.58, "hydrogen_bonds_accepted": 0, "angle_from_the_leaving_atom": 121}, {"atoms": "Si2–F3", "group": "F", "length_ang": 1.631, "bond_order": 0.6, "charge": -0.6, "hydrogen_bonds_accepted": 0, "angle_from_the_leaving_atom": 105}, {"atoms": "Si2–F4", "group": "F", "length_ang": 1.609, "bond_order": 0.63, "charge": -0.58, "hydrogen_bonds_accepted": 0, "angle_from_the_leaving_atom": 119}, {"atoms": "Si2–O7", "group": "O(O)", "length_ang": 4.568, "bond_order": 0, "charge": -0.59, "hydrogen_bonds_accepted": 2, "angle_from_the_leaving_atom": 57}], "other_imaginary_modes_counted_as_real_per_cm": ["13i"]}, {"point": "intermediate 1", "what": "an adduct", "molecules": "Si₃H₆OF₃⁻ + H₂O₂ + 2 H₂O", "free_energy_at_25_C_kJ_per_mol": {"ωB97M-V": -54.1, "PBE0-D3(BJ)": -49.8, "r²SCAN-D4": -53.0, "LC-ωPBE-D3(BJ)": -50.5, "CCSD(T)": -44.8, "ωB97M-V in C-PCM": -60.0}, "energy_without_thermal_terms_by_ωB97M-V_kJ_per_mol": -139.1, "centre": "Si2", "centre's_charge": 1.66, "centre's_neighbours": [{"atoms": "Si2–Si5", "group": "SiH₂(Si), which leaves", "length_ang": 2.346, "bond_order": 0.87, "charge": 0.09}, {"atoms": "Si2–F1", "group": "F", "length_ang": 1.708, "bond_order": 0.49, "charge": -0.66, "hydrogen_bonds_accepted": 0, "angle_from_the_leaving_atom": 93}, {"atoms": "Si2–F3", "group": "F", "length_ang": 1.781, "bond_order": 0.42, "charge": -0.63, "hydrogen_bonds_accepted": 1, "angle_from_the_leaving_atom": 87}, {"atoms": "Si2–F4", "group": "F", "length_ang": 1.648, "bond_order": 0.59, "charge": -0.6, "hydrogen_bonds_accepted": 0, "angle_from_the_leaving_atom": 121}, {"atoms": "Si2–O11", "group": "OH", "length_ang": 1.672, "bond_order": 0.7, "charge": -0.89, "hydrogen_bonds_accepted": 1, "angle_from_the_leaving_atom": 124}]}, {"point": "saddle 1", "what": "Between the two ends of its descents, Si2–O7 forms, H18 moves from O11 to O9, H21 moves from O9 to O10 and H23 moves from O7 to O11.", "unstable_mode_per_cm": "585i", "that_mode_mostly_changes": ["O9–H18", "O11–H18"], "free_energy_at_25_C_kJ_per_mol": {"ωB97M-V": 10.7, "PBE0-D3(BJ)": 11.9, "r²SCAN-D4": -6.9, "LC-ωPBE-D3(BJ)": 15.0, "CCSD(T)": 30.9, "ωB97M-V in C-PCM": 9.0}, "energy_without_thermal_terms_by_ωB97M-V_kJ_per_mol": -66.5, "centre": "Si2", "centre's_charge": 1.66, "centre's_neighbours": [{"atoms": "Si2–Si5", "group": "SiH₂(Si), which leaves", "length_ang": 2.413, "bond_order": 0.75, "charge": 0.04}, {"atoms": "Si2–F1", "group": "F", "length_ang": 1.716, "bond_order": 0.48, "charge": -0.65, "hydrogen_bonds_accepted": 0, "angle_from_the_leaving_atom": 94}, {"atoms": "Si2–F3", "group": "F", "length_ang": 1.731, "bond_order": 0.47, "charge": -0.62, "hydrogen_bonds_accepted": 1, "angle_from_the_leaving_atom": 175}, {"atoms": "Si2–F4", "group": "F", "length_ang": 1.728, "bond_order": 0.48, "charge": -0.66, "hydrogen_bonds_accepted": 0, "angle_from_the_leaving_atom": 91}, {"atoms": "Si2–O7", "group": "O(O)", "length_ang": 1.85, "bond_order": 0.48, "charge": -0.51, "hydrogen_bonds_accepted": 1, "angle_from_the_leaving_atom": 85}, {"atoms": "Si2–O10", "group": "OH", "length_ang": 1.802, "bond_order": 0.5, "charge": -0.88, "hydrogen_bonds_accepted": 1, "angle_from_the_leaving_atom": 92}], "other_changing_bonds": [{"atoms": "O7–H23", "length_ang": 1.486, "bond_order": 0.2}, {"atoms": "O9–H18", "length_ang": 1.246, "bond_order": 0.39}, {"atoms": "O9–H21", "length_ang": 1.043, "bond_order": 0.62}, {"atoms": "O10–H21", "length_ang": 1.478, "bond_order": 0.22}, {"atoms": "O11–H18", "length_ang": 1.173, "bond_order": 0.45}, {"atoms": "O11–H23", "length_ang": 1.042, "bond_order": 0.63}]}, {"point": "intermediate 2", "what": "an adduct", "molecules": "Si₃H₈O₃F₃⁻ + 2 H₂O", "free_energy_at_25_C_kJ_per_mol": {"ωB97M-V": -24.7, "PBE0-D3(BJ)": -14.1, "r²SCAN-D4": -28.3, "LC-ωPBE-D3(BJ)": -15.5, "CCSD(T)": -11.1, "ωB97M-V in C-PCM": -30.8}, "energy_without_thermal_terms_by_ωB97M-V_kJ_per_mol": -109.6, "centre": "Si2", "centre's_charge": 1.65, "centre's_neighbours": [{"atoms": "Si2–Si5", "group": "SiH₂(Si), which leaves", "length_ang": 2.392, "bond_order": 0.79, "charge": 0.07}, {"atoms": "Si2–F1", "group": "F", "length_ang": 1.706, "bond_order": 0.5, "charge": -0.61, "hydrogen_bonds_accepted": 1, "angle_from_the_leaving_atom": 173}, {"atoms": "Si2–F3", "group": "F", "length_ang": 1.697, "bond_order": 0.5, "charge": -0.64, "hydrogen_bonds_accepted": 0, "angle_from_the_leaving_atom": 92}, {"atoms": "Si2–F4", "group": "F", "length_ang": 1.695, "bond_order": 0.52, "charge": -0.64, "hydrogen_bonds_accepted": 0, "angle_from_the_leaving_atom": 95}, {"atoms": "Si2–O7", "group": "O(O)", "length_ang": 1.787, "bond_order": 0.54, "charge": -0.55, "hydrogen_bonds_accepted": 1, "angle_from_the_leaving_atom": 86}, {"atoms": "Si2–O10", "group": "OH₂", "length_ang": 2.041, "bond_order": 0.31, "charge": -0.7, "hydrogen_bonds_accepted": 0, "angle_from_the_leaving_atom": 89}]}, {"point": "saddle 2", "what": "Between the two ends of its descents, Si2–O10 breaks.", "unstable_mode_per_cm": "42i", "that_mode_mostly_changes": ["Si2–O10"], "free_energy_at_25_C_kJ_per_mol": {"ωB97M-V": -24.4, "PBE0-D3(BJ)": -14.0, "r²SCAN-D4": -26.5, "LC-ωPBE-D3(BJ)": -13.6, "CCSD(T)": -13.8, "ωB97M-V in C-PCM": -31.5}, "energy_without_thermal_terms_by_ωB97M-V_kJ_per_mol": -103.5, "centre": "Si2", "centre's_charge": 1.65, "centre's_neighbours": [{"atoms": "Si2–Si5", "group": "SiH₂(Si), which leaves", "length_ang": 2.38, "bond_order": 0.82, "charge": 0.1}, {"atoms": "Si2–F1", "group": "F", "length_ang": 1.688, "bond_order": 0.52, "charge": -0.64, "hydrogen_bonds_accepted": 0, "angle_from_the_leaving_atom": 92}, {"atoms": "Si2–F3", "group": "F", "length_ang": 1.679, "bond_order": 0.54, "charge": -0.61, "hydrogen_bonds_accepted": 0, "angle_from_the_leaving_atom": 158}, {"atoms": "Si2–F4", "group": "F", "length_ang": 1.66, "bond_order": 0.55, "charge": -0.62, "hydrogen_bonds_accepted": 0, "angle_from_the_leaving_atom": 104}, {"atoms": "Si2–O7", "group": "O(O)", "length_ang": 1.774, "bond_order": 0.56, "charge": -0.54, "hydrogen_bonds_accepted": 1, "angle_from_the_leaving_atom": 84}, {"atoms": "Si2–O10", "group": "OH₂", "length_ang": 2.565, "bond_order": 0.13, "charge": -0.78, "hydrogen_bonds_accepted": 0, "angle_from_the_leaving_atom": 82}]}, {"point": "intermediate 3", "what": "an adduct", "molecules": "Si₃H₆O₂F₃⁻ + 3 H₂O", "free_energy_at_25_C_kJ_per_mol": {"ωB97M-V": -48.7, "PBE0-D3(BJ)": -44.6, "r²SCAN-D4": -52.3, "LC-ωPBE-D3(BJ)": -41.9, "CCSD(T)": -41.9, "ωB97M-V in C-PCM": -53.8}, "energy_without_thermal_terms_by_ωB97M-V_kJ_per_mol": -125.5, "centre": "Si2", "centre's_charge": 1.67, "centre's_neighbours": [{"atoms": "Si2–Si5", "group": "SiH₂(Si), which leaves", "length_ang": 2.361, "bond_order": 0.84, "charge": 0.09}, {"atoms": "Si2–F1", "group": "F", "length_ang": 1.712, "bond_order": 0.49, "charge": -0.65, "hydrogen_bonds_accepted": 0, "angle_from_the_leaving_atom": 88}, {"atoms": "Si2–F3", "group": "F", "length_ang": 1.645, "bond_order": 0.59, "charge": -0.6, "hydrogen_bonds_accepted": 0, "angle_from_the_leaving_atom": 127}, {"atoms": "Si2–F4", "group": "F", "length_ang": 1.646, "bond_order": 0.58, "charge": -0.61, "hydrogen_bonds_accepted": 0, "angle_from_the_leaving_atom": 124}, {"atoms": "Si2–O7", "group": "O(O)", "length_ang": 1.77, "bond_order": 0.56, "charge": -0.56, "hydrogen_bonds_accepted": 1, "angle_from_the_leaving_atom": 86}], "imaginary_modes_counted_as_real_per_cm": ["8i"]}, {"point": "saddle 3", "what": "Between the two ends of its descents, Si2–O9 forms, Si5–O7 forms, Si2–Si5 breaks, O7–O8 breaks and H18 moves from O9 to O8.", "unstable_mode_per_cm": "399i", "that_mode_mostly_changes": ["O7–O8", "Si5–O7"], "free_energy_at_25_C_kJ_per_mol": {"ωB97M-V": -5.5, "PBE0-D3(BJ)": -13.0, "r²SCAN-D4": -49.0, "LC-ωPBE-D3(BJ)": 20.3, "CCSD(T)": -14.0, "ωB97M-V in C-PCM": -9.6}, "energy_without_thermal_terms_by_ωB97M-V_kJ_per_mol": -77.7, "centre": "Si2", "centre's_charge": 1.78, "centre's_neighbours": [{"atoms": "Si2–Si5", "group": "SiH₂(Si), which leaves", "length_ang": 2.462, "bond_order": 0.63, "charge": 0.12}, {"atoms": "Si2–F1", "group": "F", "length_ang": 1.643, "bond_order": 0.57, "charge": -0.6, "hydrogen_bonds_accepted": 0, "angle_from_the_leaving_atom": 91}, {"atoms": "Si2–F3", "group": "F", "length_ang": 1.65, "bond_order": 0.57, "charge": -0.61, "hydrogen_bonds_accepted": 0, "angle_from_the_leaving_atom": 169}, {"atoms": "Si2–F4", "group": "F", "length_ang": 1.647, "bond_order": 0.56, "charge": -0.59, "hydrogen_bonds_accepted": 1, "angle_from_the_leaving_atom": 95}, {"atoms": "Si2–O7", "group": "O(O)", "length_ang": 1.675, "bond_order": 0.71, "charge": -0.58, "hydrogen_bonds_accepted": 1, "angle_from_the_leaving_atom": 74}], "other_changing_bonds": [{"atoms": "Si5–O7", "length_ang": 2.556, "bond_order": 0.17}, {"atoms": "O7–O8", "length_ang": 1.649, "bond_order": 0.76}]}, {"point": "the products' complex", "molecules": "Si₃H₆O₂F₃⁻ + 3 H₂O", "free_energy_at_25_C_kJ_per_mol": {"ωB97M-V": -585.6, "PBE0-D3(BJ)": -554.8, "r²SCAN-D4": -572.3, "LC-ωPBE-D3(BJ)": -574.0, "CCSD(T)": -589.4, "ωB97M-V in C-PCM": -591.3}, "energy_without_thermal_terms_by_ωB97M-V_kJ_per_mol": -672.3, "centre": "Si2", "centre's_charge": 1.99, "centre's_neighbours": [{"atoms": "Si2–Si5", "group": "SiH₂(O)(Si), which leaves", "length_ang": 3.042, "bond_order": 0, "charge": 0.85}, {"atoms": "Si2–F1", "group": "F", "length_ang": 1.726, "bond_order": 0.48, "charge": -0.64, "hydrogen_bonds_accepted": 0}, {"atoms": "Si2–F3", "group": "F", "length_ang": 1.641, "bond_order": 0.59, "charge": -0.6, "hydrogen_bonds_accepted": 0}, {"atoms": "Si2–F4", "group": "F", "length_ang": 1.688, "bond_order": 0.51, "charge": -0.65, "hydrogen_bonds_accepted": 0}, {"atoms": "Si2–O8", "group": "O(Si)", "length_ang": 1.67, "bond_order": 0.66, "charge": -1.0, "hydrogen_bonds_accepted": 1}, {"atoms": "Si2–O10", "group": "OH", "length_ang": 1.673, "bond_order": 0.69, "charge": -0.89, "hydrogen_bonds_accepted": 1}]}], "another_path": {"mechanism": "oxidation in several steps", "points": ["the reactants' complex", {"point": "held point 2", "what": "No lower saddle was found for this part, in which Si5–O7 forms. In its place this is the structure relaxed with Si2–O7 held apart, from which DFT falls to this part's other end when it's let go. But that descent doesn't close the held bond, and stops with those atoms still 2.90 Å apart.", "force_left_on_that_bond_eV_per_ang": 0.06, "free_energy_at_25_C_kJ_per_mol": {"ωB97M-V": 31.4, "PBE0-D3(BJ)": 37.6, "r²SCAN-D4": 29.7, "LC-ωPBE-D3(BJ)": 39.6, "CCSD(T)": 38.4, "ωB97M-V in C-PCM": 26.8}, "energy_without_thermal_terms_by_ωB97M-V_kJ_per_mol": -37.7, "centre": "Si2", "centre's_charge": 1.67, "centre's_neighbours": [{"atoms": "Si2–Si5", "group": "SiH₂(Si), which leaves", "length_ang": 2.327, "bond_order": 0.93, "charge": 0.17}, {"atoms": "Si2–F1", "group": "F", "length_ang": 1.607, "bond_order": 0.65, "charge": -0.58, "hydrogen_bonds_accepted": 0, "angle_from_the_leaving_atom": 117}, {"atoms": "Si2–F3", "group": "F", "length_ang": 1.605, "bond_order": 0.64, "charge": -0.58, "hydrogen_bonds_accepted": 0, "angle_from_the_leaving_atom": 117}, {"atoms": "Si2–F4", "group": "F", "length_ang": 1.613, "bond_order": 0.63, "charge": -0.58, "hydrogen_bonds_accepted": 0, "angle_from_the_leaving_atom": 109}, {"atoms": "Si2–O7", "group": "O(O)", "length_ang": 3.368, "bond_order": 0, "charge": -0.55, "hydrogen_bonds_accepted": 2, "angle_from_the_leaving_atom": 54}]}, {"point": "intermediate 4", "what": "an intermediate with the bond whole", "molecules": "Si₃H₆O₂F₃⁻ + 3 H₂O", "free_energy_at_25_C_kJ_per_mol": {"ωB97M-V": -5.0, "PBE0-D3(BJ)": 1.3, "r²SCAN-D4": 2.1, "LC-ωPBE-D3(BJ)": 10.8, "CCSD(T)": 8.3, "ωB97M-V in C-PCM": -13.7}, "energy_without_thermal_terms_by_ωB97M-V_kJ_per_mol": -76.7, "centre": "Si2", "centre's_charge": 1.38, "centre's_neighbours": [{"atoms": "Si2–Si5", "group": "SiH₂(O)(Si), which leaves", "length_ang": 2.58, "bond_order": 0.65, "charge": 0.52}, {"atoms": "Si2–F1", "group": "F", "length_ang": 1.651, "bond_order": 0.61, "charge": -0.61, "hydrogen_bonds_accepted": 0, "angle_from_the_leaving_atom": 114}, {"atoms": "Si2–F3", "group": "F", "length_ang": 1.651, "bond_order": 0.6, "charge": -0.61, "hydrogen_bonds_accepted": 0, "angle_from_the_leaving_atom": 120}, {"atoms": "Si2–F4", "group": "F", "length_ang": 1.651, "bond_order": 0.59, "charge": -0.61, "hydrogen_bonds_accepted": 0, "angle_from_the_leaving_atom": 121}]}, {"point": "saddle 4", "what": "Between the two ends of its descents, Si2–O7 forms and Si5–O7 breaks.", "unstable_mode_per_cm": "44i", "that_mode_mostly_changes": ["Si2–O7", "Si5–O7"], "free_energy_at_25_C_kJ_per_mol": {"ωB97M-V": 24.4, "PBE0-D3(BJ)": 29.5, "r²SCAN-D4": 23.4, "LC-ωPBE-D3(BJ)": 36.4, "CCSD(T)": 35.2, "ωB97M-V in C-PCM": 16.3}, "energy_without_thermal_terms_by_ωB97M-V_kJ_per_mol": -52.0, "centre": "Si2", "centre's_charge": 1.62, "centre's_neighbours": [{"atoms": "Si2–Si5", "group": "SiH₂(O)(Si), which leaves", "length_ang": 2.32, "bond_order": 0.9, "charge": 0.29}, {"atoms": "Si2–F1", "group": "F", "length_ang": 1.624, "bond_order": 0.62, "charge": -0.58, "hydrogen_bonds_accepted": 1, "angle_from_the_leaving_atom": 115}, {"atoms": "Si2–F3", "group": "F", "length_ang": 1.617, "bond_order": 0.63, "charge": -0.59, "hydrogen_bonds_accepted": 0, "angle_from_the_leaving_atom": 116}, {"atoms": "Si2–F4", "group": "F", "length_ang": 1.623, "bond_order": 0.62, "charge": -0.59, "hydrogen_bonds_accepted": 0, "angle_from_the_leaving_atom": 117}, {"atoms": "Si2–O7", "group": "O(O)(Si)", "length_ang": 2.691, "bond_order": 0.11, "charge": -0.57, "hydrogen_bonds_accepted": 1, "angle_from_the_leaving_atom": 48}], "other_changing_bonds": [{"atoms": "Si5–O7", "length_ang": 2.049, "bond_order": 0.25}]}, "intermediate 3", "saddle 3", "the products' complex"], "barrier_at_25_C_kJ_per_mol": {"ωB97M-V": 43.3, "PBE0-D3(BJ)": 37.6, "r²SCAN-D4": 29.7, "LC-ωPBE-D3(BJ)": 62.2, "CCSD(T)": 38.4, "ωB97M-V in C-PCM": 44.2}}, "net_reaction": {"about": "That bond's reaction with the neutral reagent, between separate molecules in the continuum with no explicit water, each at 1 mol/L but for water, which is pure. The path's own products may differ from these, as by taking up water. Against eight measured equilibria, ωB97M-V's net reactions are 28 kJ/mol (109%) too favourable for the four in which HF replaces a borate's OH, and 6 (47%) off on average for the rest.", "smiles": "F[Si](F)(F)[SiH2][SiH3] + OO >> F[Si](F)(F)O[SiH2][SiH3] + O", "free_energy_at_25_C_kJ_per_mol": {"ωB97M-V": -524.6, "PBE0-D3(BJ)": -501.7, "r²SCAN-D4": -517.0, "LC-ωPBE-D3(BJ)": -514.8, "CCSD(T)": -538.4, "ωB97M-V in C-PCM": -527.4}, "energy_without_thermal_terms_by_ωB97M-V_kJ_per_mol": -539.0}, "other_saddles_or_held_points": {"about": "These are the structures' own B3LYP-D4 energies, with no thermal terms, above the reactants' complex. None is on the paths above.", "list": [{"between": ["the reactants' complex", "intermediate 3"], "is_a_saddle": false, "energy_kJ_per_mol": 0.9, "changing_bonds_ang": ["Si–O 3.37"]}]}, "starts_in_the_search": 7547, "doubts": ["Some of these results are doubtful; see the notes after them."], "series": ["SiF₃ bound to a larger piece of Si or SiGe, in which what changes is the group that leaves", "SiF₃–SiH₂SiH₃ with each etchant"], "structures_ang": {"the separate cluster": ["F 1.133 -1.491 1.855", "Si 0.389 -1.768 0.461", "F -1.086 -2.248 0.869", "F 1.097 -3.078 -0.134", "Si 0.393 0.081 -0.953", "Si -0.690 1.845 0.158", "H -0.310 -0.342 -2.189", "H 1.820 0.372 -1.241", "H 0.030 2.136 1.423", "H -2.086 1.442 0.460", "H -0.690 3.050 -0.709"], "the reactants' complex": ["F -3.815 -0.688 -0.806", "Si -2.286 -0.674 -0.266", "F -2.506 -0.272 1.275", "F -1.931 -2.241 -0.310", "Si -1.038 0.723 -1.639", "Si 0.366 -0.605 -2.972", "O 0.996 0.123 1.302", "O 0.138 -0.897 0.715", "O 1.952 -1.008 3.474", "O 2.724 0.950 -0.512", "O -0.647 1.908 2.382", "H -0.304 1.691 -0.796", "H -2.004 1.460 -2.497", "H -0.473 -1.384 -3.920", "H 1.147 -1.547 -2.134", "H 1.294 0.257 -3.747", "H 0.760 -1.464 0.228", "H 1.572 -0.572 2.647", "H 1.286 -0.857 4.160", "H 2.308 1.690 -0.977", "H 2.035 0.648 0.158", "H -0.041 1.228 1.959", "H -1.532 1.529 2.277"], "held point 1": ["F 0.301 0.918 -3.268", "Si -0.787 1.296 -2.142", "F -2.016 1.774 -3.102", "F -0.377 2.721 -1.517", "Si -1.685 -0.341 -0.759", "Si -1.674 0.421 1.461", "O 1.760 -1.465 0.457", "O 1.947 -2.408 -0.646", "O 1.457 2.788 1.039", "O 1.202 0.679 -0.721", "O 0.066 -2.723 2.025", "H -3.087 -0.568 -1.203", "H -0.918 -1.593 -0.958", "H -2.538 -0.461 2.287", "H -0.307 0.444 2.025", "H -2.239 1.796 1.486", "H 1.041 -2.555 -0.970", "H 1.858 2.411 1.836", "H 1.352 2.019 0.427", "H 1.419 -0.231 -0.222", "H 1.946 0.808 -1.328", "H 0.549 -3.495 2.354", "H 0.727 -2.235 1.437"], "intermediate 1": ["F 0.893 2.563 1.636", "Si 1.557 1.172 0.901", "F 2.282 -0.276 0.158", "F 3.080 1.780 1.072", "Si 0.657 -0.277 2.511", "Si -1.012 -1.619 1.548", "O 0.878 -0.332 -2.627", "O 1.436 -1.530 -2.048", "O -1.923 1.657 -0.688", "O -1.762 -0.534 -2.326", "O 0.805 1.565 -0.540", "H 1.708 -1.200 3.030", "H 0.063 0.415 3.691", "H -2.187 -0.802 1.146", "H -0.497 -2.307 0.335", "H -1.491 -2.664 2.495", "H 1.774 -1.192 -1.184", "H -2.199 2.458 -1.158", "H -1.920 0.234 -1.719", "H -2.033 -1.317 -1.824", "H -0.112 -0.478 -2.531", "H -0.943 1.738 -0.590", "H 0.947 0.947 -1.289"], "saddle 1": ["F 0.660 -2.475 0.766", "Si -0.328 -1.093 1.011", "F -0.138 -1.220 2.728", "F -1.711 -2.119 1.158", "Si -0.750 -0.758 -1.341", "Si 0.841 -1.950 -2.593", "O -1.387 0.403 1.265", "O -1.668 0.820 2.654", "O 1.427 2.275 0.055", "O 1.149 -0.064 0.945", "O -0.932 2.694 0.309", "H -0.631 0.653 -1.834", "H -2.083 -1.208 -1.861", "H 2.226 -1.607 -2.158", "H 0.691 -3.423 -2.415", "H 0.793 -1.701 -4.065", "H -1.128 0.165 3.148", "H 0.226 2.593 0.150", "H 1.949 2.789 0.692", "H 1.945 -0.609 0.867", "H 1.382 1.298 0.419", "H -1.358 2.795 -0.558", "H -1.173 1.743 0.659"], "intermediate 2": ["F -2.951 0.397 0.055", "Si -1.604 -0.328 0.810", "F -2.271 -1.867 0.552", "F -2.327 -0.168 2.335", "Si 0.446 -1.241 1.640", "Si 1.865 -2.062 -0.039", "O -0.757 1.245 0.848", "O -1.462 2.459 0.394", "O 0.469 1.291 -2.347", "O -0.920 -0.581 -1.095", "O 1.656 2.092 -0.022", "H 1.276 -0.315 2.471", "H 0.166 -2.406 2.540", "H 1.185 -3.100 -0.863", "H 3.105 -2.692 0.503", "H 2.306 -0.982 -0.963", "H -2.296 2.081 0.048", "H 1.000 1.655 -1.595", "H -0.073 2.033 -2.657", "H -1.593 -0.914 -1.710", "H -0.444 0.172 -1.562", "H 0.844 1.724 0.410", "H 2.378 1.505 0.248"], "saddle 2": ["F 1.698 -2.666 0.284", "Si 0.323 -1.732 0.584", "F 0.541 -1.974 2.231", "F -0.754 -2.966 0.318", "Si 0.484 -0.641 -1.524", "Si -1.589 -0.558 -2.624", "O -0.867 -0.464 0.938", "O -1.625 -0.529 2.195", "O 1.470 2.626 1.046", "O 2.149 -0.044 1.210", "O -1.169 2.201 0.489", "H 1.430 -1.365 -2.425", "H 0.986 0.760 -1.449", "H -2.222 -1.905 -2.677", "H -2.532 0.349 -1.912", "H -1.482 -0.068 -4.028", "H -0.957 -0.881 2.815", "H 1.915 3.019 0.280", "H 0.516 2.571 0.788", "H 2.298 -0.210 2.153", "H 1.901 0.913 1.160", "H -1.423 2.346 -0.435", "H -1.088 1.220 0.582"], "intermediate 3": ["F 1.009 3.053 1.220", "Si 0.983 1.344 1.335", "F 1.886 1.403 2.708", "F -0.611 1.390 1.741", "Si 1.776 1.278 -0.888", "Si -0.052 1.721 -2.293", "O 1.006 -0.425 1.280", "O 0.521 -1.105 2.480", "O -2.090 -1.869 -0.775", "O -2.091 -1.587 1.948", "O 0.579 -2.365 -0.589", "H 2.792 2.345 -1.109", "H 2.385 -0.010 -1.318", "H 0.324 1.732 -3.733", "H -1.108 0.689 -2.107", "H -0.649 3.044 -1.963", "H -0.444 -1.247 2.273", "H -1.116 -2.047 -0.820", "H -2.204 -1.018 -1.225", "H -2.175 -1.647 0.962", "H -2.654 -0.840 2.203", "H 1.125 -2.203 -1.373", "H 0.810 -1.639 0.041"], "saddle 3": ["F -1.521 1.873 -1.712", "Si -0.902 0.636 -0.825", "F -2.262 -0.282 -0.998", "F -1.180 0.927 0.772", "Si 1.318 1.700 -0.838", "Si 1.050 3.728 0.328", "O 0.178 -0.529 -1.353", "O -0.381 -2.016 -1.796", "O -1.805 -3.114 0.284", "O -0.821 -1.576 2.342", "O 1.633 -1.775 0.972", "H 1.749 2.018 -2.230", "H 2.436 0.964 -0.189", "H 2.255 4.602 0.251", "H -0.101 4.500 -0.214", "H 0.779 3.460 1.767", "H 0.492 -2.438 -1.883", "H -1.281 -2.743 -0.469", "H -1.496 -4.028 0.378", "H -1.063 -0.669 2.093", "H -1.248 -2.141 1.651", "H 1.340 -1.375 0.135", "H 0.830 -1.721 1.537"], "the products' complex": ["F 0.371 1.149 2.365", "Si 0.097 1.888 0.830", "F -0.435 3.227 1.615", "F -0.164 2.656 -0.651", "Si -1.491 -0.674 1.237", "Si 0.369 -1.990 1.819", "O 2.375 0.157 -1.833", "O -1.028 0.716 0.445", "O -1.813 0.492 -2.205", "O 1.715 1.717 0.441", "O 0.150 -1.437 -2.443", "H -2.364 -1.397 0.277", "H -2.309 -0.340 2.432", "H 0.085 -3.434 1.590", "H 1.532 -1.610 0.975", "H 0.740 -1.819 3.248", "H -0.594 -0.789 -2.394", "H 1.594 -0.416 -2.001", "H -0.058 -2.107 -1.775", "H 2.237 1.294 1.139", "H -1.585 1.256 -2.756", "H 2.125 0.710 -1.064", "H -1.550 0.748 -1.292"], "held point 2": ["F -3.482 -0.150 -0.724", "Si -2.203 -1.063 -0.388", "F -1.798 -0.680 1.117", "F -2.824 -2.544 -0.235", "Si -0.497 -1.097 -1.972", "Si 1.357 -2.137 -1.007", "O 0.812 0.409 -0.084", "O 1.806 1.255 -0.733", "O -0.730 2.326 2.750", "O -1.203 2.073 -0.010", "O 1.337 0.441 2.461", "H -0.288 0.230 -2.587", "H -1.125 -1.960 -3.021", "H 2.605 -1.361 -1.227", "H 1.582 -3.467 -1.649", "H 1.135 -2.396 0.436", "H 2.463 0.610 -1.049", "H -0.978 2.348 1.799", "H 0.025 1.695 2.763", "H -0.410 1.446 -0.071", "H -0.995 2.809 -0.603", "H 2.229 0.797 2.578", "H 1.185 0.417 1.455"], "intermediate 4": ["F 0.232 4.018 -2.310", "Si 1.282 2.945 -1.624", "F 1.770 3.843 -0.327", "F 2.582 3.170 -2.616", "Si 0.270 0.603 -1.240", "Si 2.395 -0.038 -0.468", "O -0.399 -1.051 -0.937", "O -1.808 -1.139 -1.300", "O -3.030 -0.280 0.956", "O -0.047 -2.760 1.125", "O -1.460 -1.312 2.937", "H -0.689 1.328 -0.362", "H -0.042 0.635 -2.695", "H 2.794 0.866 0.646", "H 3.381 0.156 -1.567", "H 2.535 -1.439 0.020", "H -2.265 -0.828 -0.468", "H -2.495 -0.619 1.719", "H -2.935 0.684 0.993", "H -0.133 -2.141 0.352", "H 0.906 -2.829 1.283", "H -0.905 -1.895 2.358", "H -1.939 -1.916 3.525"], "saddle 4": ["F -1.359 2.321 -0.469", "Si 0.232 2.063 -0.666", "F 0.763 1.864 0.848", "F 0.764 3.560 -1.004", "Si 0.773 0.377 -2.164", "Si 2.589 -0.973 -1.525", "O -0.159 -0.598 -0.622", "O -1.460 -1.170 -0.923", "O -2.982 0.262 0.846", "O 0.432 -1.544 1.767", "O -1.465 -0.131 3.093", "H -0.321 -0.149 -3.026", "H 1.467 1.253 -3.215", "H 3.845 -0.643 -2.258", "H 2.282 -2.406 -1.787", "H 2.891 -0.847 -0.072", "H -2.053 -0.673 -0.302", "H -2.480 0.143 1.692", "H -2.742 1.153 0.544", "H 0.262 -1.191 0.842", "H 1.343 -1.283 1.970", "H -0.737 -0.673 2.688", "H -1.884 -0.713 3.745"]}, "notes_on_the_results": {"doubts": ["Another path's highest level is nearly as low, and its barrier differs by over 10 kJ/mol. Which of the two is taken is uncertain."]}, "run_times": ["search by a learned potential (OrbMol-v2) plus a model of solvation, 4 runs (11 to 23 atoms): 16 to 1,427 s each on 16 vCPUs (AMD EPYC).", "convergence of saddles, with the descents to their ends, by B3LYP-D4 in C-PCM water, in PySCF, 7 runs (23 atoms): 193 to 917 s each on 8 vCPUs (AMD EPYC, Intel Xeon).", "relaxation of the lowest candidates by B3LYP-D4 in C-PCM water, in PySCF, 6 runs (23 atoms): 378 to 1,491 s each on 8 vCPUs (AMD EPYC, Intel Xeon).", "vibrations by B3LYP-D4 in C-PCM water, in PySCF, 13 runs (12 to 23 atoms): 76 to 1,272 s each on 16 vCPUs (AMD EPYC, Intel Xeon).", "def2-TZVPD single points in PySCF, in four functionals in SMD water, and in ωB97M-V also in C-PCM and a vacuum, 18 runs (3 to 23 atoms): 18 to 1,143 s each on 4 vCPUs (AMD EPYC, Intel Xeon).", "relaxation of the lowest candidates by B3LYP-D4 in C-PCM water, in PySCF, 5 runs (3 to 12 atoms): 17 to 388 s each on 4 vCPUs (AMD EPYC, Intel Xeon).", "vibrations by B3LYP-D4 in C-PCM water, in PySCF, 4 runs (3 to 12 atoms): 7 to 250 s each on 4 vCPUs (AMD EPYC, Intel Xeon).", "search by a learned potential (OrbMol-v2) plus a model of solvation, 2 runs (3 to 4 atoms): 10 to 60 s each on 4 vCPUs (AMD EPYC)."]}